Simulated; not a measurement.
{"formula": "Zr4AuGa", "space_group": "P4/mcc", "property": "electric field gradients and quadrupole couplings", "method": {"name": "r²SCAN", "program": "dft", "known_error": "These runs use's own PAW data, which differ from the ground state's."}, "notes": ["The gradients are for atoms at rest. Vzz is the tensor's principal value of largest size. A coupling is the size of eQVzz/h, for the isotope's tabulated quadrupole moment Q (Stone, IAEA, INDC(NDS)-0833, 2021).", "Spin–orbit coupling is left out, which can move the gradients at and beside Au. In our tests it moved some heavy elements' by next to nothing, and Bi's in Bi₂Se₃ by over half."], "caution": "Some of these results are doubtful; see the notes after them.", "values": {"sites": {"Zr": {"Vzz_1e21_V_per_m2": 6.53, "asymmetry": 0.21, "isotope": "91Zr", "quadrupole_coupling_size_MHz": 27.8, "highest_NQR_line_MHz": 8.27}, "Au": {"Vzz_1e21_V_per_m2": 4.97, "asymmetry": 0.0, "Vzz_axis": "along c (towards a neighbouring Au)", "isotope": "197Au", "quadrupole_coupling_size_MHz": 65.7, "highest_NQR_line_MHz": 32.9}, "Ga": {"Vzz_1e21_V_per_m2": 7.33, "asymmetry": 0.0, "isotope": "69Ga", "quadrupole_coupling_size_MHz": 30.3, "highest_NQR_line_MHz": 15.1}}}, "structure": {"cell": {"a": 6.777, "c": 5.432}, "sites": [["Zr", "8m", 0.1579, 0.3486, 0], ["Au", "2a", 0, 0, 0.25], ["Ga", "2c", 0.5, 0.5, 0.25]], "relaxed_in": "r²SCAN", "starting_structure": "a calculated one from the Alexandria database"}, "ground_state": {"method": "r²SCAN", "program": "dft", "energy_above_hull_meV_per_atom": 41, "magnetic_order": "none"}, "notes_on_the_results": {"notes": ["At Au, a coarser mesh of k-points changes the gradient by 11%.", "By Löwdin's projections in the DFT code, Au's d orbitals hold 9.47 electrons, and dxy + dx²−y² − (dxz + dyz)/2 − dz² is +0.01, with z along the axis of Vzz. These counts move charge from anions to cations, so they compare only between sites with like neighbours, and to about 0.03 electron. A positive imbalance makes Vzz more positive, but uneven p orbitals, which aren't counted, often outweigh it.", "The gradient at Au is less sure than the known error says. Those of linear gold(I) were 11 to 38% too small, and those of square-planar gold(III) up to 1.9 mm/s off, most of all where the measured one is near zero.", "At Zr and Ga, a coarser mesh of k-points may change the gradient by up to a quarter, or by 0.04 × 10²¹ V/m² where it is small."]}, "run_times": {"this_property": ["r²SCAN single point with electric field gradients (12 atoms, 768 k-points): 92 s on 4 vCPUs (Intel Xeon).", "r²SCAN single point with electric field gradients on a coarser k-mesh as a check (12 atoms, 360 k-points): 15 s on 4 vCPUs (Intel Xeon).", "r²SCAN single point (12 atoms, 360 k-points): 44 s on 4 vCPUs (Intel Xeon).", "Together these used 10 vCPU-minutes."]}}